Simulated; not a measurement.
{"film": "amorphous In–Ga oxide (In:Ga = 2:1)", "defect": "an added O₂ molecule", "method": "Plane-wave PAW DFT in our DFT code, at the one k-point (¼, ¼, ¼) and at the film's own fixed lattice. r²SCAN found the structures, with the middle of a smooth cutoff at 330 eV in the searches and then at 540 eV. HSE06, DD-PBE0 and HISS are single points at those structures, at 510 eV. DD-PBE0 has 1/ε∞ = 0.259 of exact exchange, by the film's calculated ε∞, and HISS is a double range-separated hybrid. An even number of electrons was relaxed without spin, and then tested for a lower magnetic state in r²SCAN, but not in the hybrids. \"HSE06, relaxed\" is no single point, but has each structure converged again in HSE06. At each charge DFT relaxed starting structures about the site. Where a first round of those gave a form of the wanted sort, with an even number of electrons, a learned potential proposed more. The lowest form of that sort was taken, which needn't be the lowest in the cell. Where hops were searched, it then settled, step by step, into any lower minimum that it reaches with its charge kept, either over less than 0.2 eV or, if that minimum is no hop away, by a way no higher than its lowest hop. The film wasn't annealed about it. The two added O stay bonded: as a molecule at 0, a superoxide at −1 and a peroxide at −2. Unlike other even forms, the molecule was relaxed with spin, as a triplet, and has to keep at least 1.4 of its spin of 2 on its own atoms. Two separate added O may lie lower, and so may the charge −4, as two oxide ions. The first starts lay within about 3.5 Å of the chosen O, and were followed wherever they relaxed to. No dispersion correction was added, which would lower a molecule's energy in the film. Its turning and rattling are treated as harmonic vibrations, which is crude in a wide void. A formation energy has the Fermi level at the same method's conduction edge, counts O from ½O₂ at rest, and has Kumagai and Oba's correction for a charge's images. A level (q/q′) is the Fermi level at which those charges' lowest forms tie. Unless they say otherwise, levels are counted from the same method's conduction edge in the perfect cell, with its atoms at rest, so a positive one is in the band. The valence edge is that cell's highest filled level, and a level under it means that the holes would rather be in the band. Two charges' forms may lie at different places, and what is calculated from both then includes the energy of that move. A site that has no such form, as one that traps nothing, has no value. Two sites that lead to one form count once. Each quantity is over the sites that have it in all the methods shown, if there are at least four, and a method that lacks over a fifth of its sites isn't shown. Any groups are by the metals about the defect's anion, or for a level or a filling about the O that was taken out.", "film's_making": "The film is modelled by 8 cubic, periodic and stoichiometric cells of 180 atoms, with no surface and no hydrogen of their own. A learned potential cooled each from a melt, at 10 K/ps from 1,900 to 700 K, at no pressure. r²SCAN relaxed the cells to zero pressure, though a cube keeps a shear stress of about 1 GPa, and aged them: it put a vacancy (neutral, and +2) or a proton at each O, or a hydride beside each metal atom, relaxed, undid that and relaxed again, and kept any form that was over 0.04 eV lower with no O–O or metal–metal bond. A wider search can still find lower ones. A sputtered or ALD film isn't made so, and its structure may differ.", "known_errors": {"levels": "At 30 sites of ten such defects in three compositions, r²SCAN's search was repeated with up to twice the starts and other random shakes. Of their 55 forms, 51 kept their energy within 0.05 eV. The other four differed by 0.3 to 0.5 eV (20 to 35% of r²SCAN's mean gap), two each way, so a search can miss a lower form. In cells four times as large, relaxed again in r²SCAN at the lower cutoff and with no new search, 55 formation energies moved by 0.13 eV, and 39 levels by 0.12 (root mean squares; both about 9% of that gap). Those of charged added O, of two holes and of two trapped electrons moved by up to 0.5. At the same structures, 16 r²SCAN levels differed in VASP by 0.04 eV, and 47 formation energies by 0.08 (root mean squares; 3 and 6% of that gap). From each method's conduction edge, 27 two-electron levels of added O, and of N, F or Cl in an O's place, lay on average 0.60 eV higher in r²SCAN than in the RPA with G₀W₀'s edge, and 0.42 higher in HSE06 (20 and 14% of G₀W₀'s gap). DD-PBE0's and HISS's differed from the RPA's by 2 and 4% of it (root mean squares)."}, "lab_check": {"levels": "No energy or level of this defect in an amorphous film was compared with a measurement, so those and their trends with composition are unchecked. We found no sound measured energy of a peroxide of In, Ga or Zn. In crystals, the enthalpies of making Li₂O₂, SrO₂ and BaO₂ from their metals' oxides and O₂ were compared with measured ones, at 298 K and with r²SCAN's harmonic modes. HSE06's were too high by 0.29 eV for each added O (a root mean square; 49% of their size), which misses our bar of 0.2 eV, DD-PBE0's by 49%, HISS's by 41% and r²SCAN's by 27%. HSE06's changes between metals were off by 17% of the measured changes, within our bar of 50%. HSE06's gap of amorphous InGaZnO₄ is 21% under measured ones, and DD-PBE0's and HISS's are 8 to 9% over."}, "density_g/cm³": 6.44, "sites": "8 in 8 cells, each an O that was chosen beside its cell's widest void", "of_which_had_their_hops_searched,_and_so_could_settle_lower": 8, "mean_gap_eV": {"r²SCAN": 1.44, "HSE06": 2.44, "DD-PBE0": 3.22, "HISS": 3.39, "HSE06, relaxed": 2.49}, "sites_with_a_form_from_r²SCAN's_search,_by_charge": {"0": 8, "−1": 8, "−2": 8}, "sites_with_both_even_charges,_by_the_stablest_at_the_conduction_edge": {"r²SCAN": {"−2": 7, "−1": 1}, "HSE06": {"−2": 7, "−1": 1}, "DD-PBE0": {"−2": 8}, "HISS": {"−2": 7, "−1": 1}, "HSE06, relaxed": {"−2": 5, "−1": 1}}, "the level (0/−2) from the conduction edge, in eV": {"sites": 8, "mean": {"r²SCAN": -0.44, "HSE06": -0.61, "DD-PBE0": -0.95, "HISS": -1.07}, "standard_deviation": {"r²SCAN": 0.32, "HSE06": 0.36, "DD-PBE0": 0.37, "HISS": 0.44}, "least": {"r²SCAN": -0.78, "HSE06": -1.08, "DD-PBE0": -1.43, "HISS": -1.74}, "most": {"r²SCAN": 0.07, "HSE06": -0.05, "DD-PBE0": -0.38, "HISS": -0.43}}, "the level (0/−1) from the conduction edge, in eV": {"sites": 8, "mean": {"r²SCAN": -0.54, "HSE06": -0.8, "DD-PBE0": -1.15, "HISS": -1.35}, "standard_deviation": {"r²SCAN": 0.4, "HSE06": 0.47, "DD-PBE0": 0.47, "HISS": 0.53}, "least": {"r²SCAN": -1.0, "HSE06": -1.34, "DD-PBE0": -1.7, "HISS": -1.99}, "most": {"r²SCAN": 0.13, "HSE06": -0.08, "DD-PBE0": -0.42, "HISS": -0.56}}, "the level (−1/−2) from the conduction edge, in eV": {"sites": 8, "mean": {"r²SCAN": -0.33, "HSE06": -0.41, "DD-PBE0": -0.74, "HISS": -0.8}, "standard_deviation": {"r²SCAN": 0.41, "HSE06": 0.42, "DD-PBE0": 0.43, "HISS": 0.54}, "least": {"r²SCAN": -1.03, "HSE06": -0.93, "DD-PBE0": -1.29, "HISS": -1.5}, "most": {"r²SCAN": 0.37, "HSE06": 0.32, "DD-PBE0": -0.01, "HISS": 0.01}}, "the correlation energy U, which is the second electron's level less the first's, in eV": {"sites": 8, "mean": {"r²SCAN": 0.21, "HSE06": 0.4, "DD-PBE0": 0.41, "HISS": 0.54}, "standard_deviation": {"r²SCAN": 0.49, "DD-PBE0": 0.53, "HISS": 0.61}, "least": {"r²SCAN": -0.54, "HSE06": -0.2, "DD-PBE0": -0.18, "HISS": -0.16}, "most": {"r²SCAN": 0.77, "HSE06": 1.08, "DD-PBE0": 1.11, "HISS": 1.42}}, "the formation energy at charge 0, in eV": {"sites": 7, "mean": {"r²SCAN": 1.14, "HSE06": 1.59, "DD-PBE0": 1.57, "HISS": 1.43, "HSE06, relaxed": 1.58}, "standard_deviation": {"r²SCAN": 0.53, "HSE06": 0.62, "DD-PBE0": 0.62, "HISS": 0.69, "HSE06, relaxed": 0.63}, "least": {"r²SCAN": 0.48, "HSE06": 0.81, "DD-PBE0": 0.79, "HISS": 0.59, "HSE06, relaxed": 0.78}, "most": {"r²SCAN": 1.8, "HSE06": 2.48, "DD-PBE0": 2.47, "HISS": 2.53, "HSE06, relaxed": 2.44}}, "the formation energy at charge −1, in eV": {"sites": 7, "mean": {"r²SCAN": 0.53, "DD-PBE0": 0.35, "HISS": 0.02, "HSE06, relaxed": 0.69}, "standard_deviation": {"r²SCAN": 0.41, "HSE06": 0.47, "DD-PBE0": 0.47, "HSE06, relaxed": 0.49}, "least": {"r²SCAN": -0.01, "HSE06": 0.05, "DD-PBE0": -0.32, "HISS": -0.74, "HSE06, relaxed": -0.01}, "most": {"r²SCAN": 1.05, "HSE06": 1.33, "DD-PBE0": 0.97, "HSE06, relaxed": 1.36}}, "the formation energy at charge −2, in eV": {"sites": 7, "mean": {"r²SCAN": 0.23, "HSE06": 0.34, "DD-PBE0": -0.36, "HISS": -0.75, "HSE06, relaxed": 0.28}, "standard_deviation": {"r²SCAN": 0.64, "HSE06": 0.63, "DD-PBE0": 0.65, "HSE06, relaxed": 0.64}, "least": {"r²SCAN": -1.04, "HSE06": -0.88, "DD-PBE0": -1.61, "HISS": -2.07, "HSE06, relaxed": -0.94}, "most": {"r²SCAN": 0.74, "HSE06": 0.92, "DD-PBE0": 0.23, "HISS": 0.03, "HSE06, relaxed": 0.84}}}